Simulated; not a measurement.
{"formula": "Ca2NiAs2", "space_group": "Cmc2_1", "property": "Bader charges", "method": {"name": "r²SCAN, with Bader's analysis of the density", "program": "our DFT code", "known_error": "In our tests on over 100 crystals, our DFT code's and VASP's mean charges of an element differed by 0.01 e in the median, and by about 0.3 e at most, in perchlorates, where our DFT code's match a calculation with all the electrons."}, "notes": ["A Bader charge is not an oxidation state: in a salt it's usually smaller, and in an alloy it also counts how the atoms share the space.", "Our own script averages the atoms' charges, and gives any maximum of the density on a bond between two like atoms of a non-metal or metalloid to those atoms.", "Electrons between the atoms, as in an electride, count as an atom's unless the density has a maximum there."], "caution": "The crystal's structure or ground state is in some doubt; see the notes after the results.", "values": {"mean_charges_e": {"Ca": 1.4, "Ni": 0.01, "As": -1.41}, "mean_basin_volumes_Å3": {"Ca": 14.4, "Ni": 15.9, "As": 34.1}}, "structure": {"cell": {"a": 4.16, "b": 15.2, "c": 7.138}, "sites": [["Ca", "4a", 0, 0.0288, 0], ["Ca", "4a", 0, 0.2115, 0.3216], ["Ni", "4a", 0, 0.4085, 0.1396], ["As", "4a", 0, 0.159, 0.711], ["As", "4a", 0, 0.437, 0.7922]], "relaxed_in": "r²SCAN", "starting_structure": "a calculated one from the Alexandria database"}, "ground_state": {"method": "r²SCAN", "program": "our DFT code", "energy_above_hull_meV_per_atom": 90, "magnetic_order": "antiferromagnetic"}, "notes_on_the_results": {"notes": ["The remaining notes are on the crystal's structure and ground state.", "Another structure of this formula, one from Alexandria in space group C2/m, lies 40 meV per atom below the crystal.", "Only some starts reach its moments, and DFT often gives such a metal moments that the real one lacks, so this one's may not be real."]}, "run_times": {"this_property": ["Our DFT code, r²SCAN single point with Bader charges (20 atoms, 192 k-points, spin-polarised): 4.4 min on 16 vCPUs (Intel Xeon)."]}}